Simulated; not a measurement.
{"formula": "GeSi3O8", "space_group": "P3_221", "property": "core-level binding energy in X-ray photoemission", "of": {"line": "Si 2p3/2"}, "method": {"name": "HSE06 without the valence electrons' spin–orbit coupling, with a core electron taken out of one atom in a supercell of 72 atoms, and the valence electrons relaxed (ΔSCF)", "program": "dft", "known_error": "In our tests without moments, this calculation in HSE06 missed 25 measured lines of B to Ti by 0.45 eV on average, mostly on the low side."}, "notes": ["The hole leaves the supercell charged. The DFT code adds 0.84 eV for its periodic images, with the electrons' permittivity of 2.5 that it gives in r²SCAN.", "Counted from the valence band's top, an energy tells as much of that top as of the atom's charge, and a spectrum that is counted from the Fermi level would lie higher.", "The sites of Si are numbered as the structure lists them, and a value without a site is the mean over its atoms.", "The energies are the calculation's own, with no measured line to set their scale. In the supercell, the DFT code's search for a lower state of the electrons was off. Satellites, vibrations and surfaces are left out.", "The remaining notes are on the crystal's structure and ground state.", "The gap in r²SCAN is typically 20 to 30% too narrow, by our tests."], "structure": {"cell": {"a": 9.877, "c": 5.465}, "sites": [["Ge", "3a", 0.2359, 0, "2/3"], ["Si", "3a", 0.7296, 0, "2/3"], ["Si", "6c", 0.232, 0.5026, 0.6811], ["O", "6c", 0.0582, 0.8527, 0.5585], ["O", "6c", 0.0658, 0.3701, 0.5717], ["O", "6c", 0.1408, 0.7072, 0.2306], ["O", "6c", 0.2095, 0.6407, 0.7957]], "relaxed_in": "r²SCAN", "starting_structure": "an ordered model of a disordered alloy, made by putting other elements into a structure from the Materials Project or the Crystallography Open Database and relaxing it with the learned potential PET-OMat"}, "values": {"binding_energy_from_the_valence_band_top_eV": 98.67, "binding_energy_from_the_valence_band_top_by_site_eV": {"Si1": 98.62, "Si2": 98.69}, "counted_from": "the valence band's top"}, "ground_state": {"method": "r²SCAN", "program": "dft", "energy_above_hull_meV_per_atom": 22, "magnetic_order": "none"}, "notes_on_the_results": {"notes": ["The same calculation in plain r²SCAN gives a mean of 101.26 eV. Part of that difference is the core's own, and alike in all of the element's crystals."]}, "run_times": {"this_property": ["HSE06 single point (36 atoms, 18 k-points): 27 s on 16 vCPUs (AMD EPYC).", "r²SCAN DFPT permittivity and Born charges with their ground state (36 atoms, 36 k-points, 36-point k-mesh for the density and further k-points of its own for the field's response): 32 s on 16 vCPUs (AMD EPYC).", "pydefect, image-charge correction: 2 s on 4 vCPUs (AMD EPYC).", "HSE06 ΔSCF core-level binding energy from a ground state and a spin-polarised core-hole run, 2 runs (72 atoms, 9 k-points): 13 to 19 min each on 32 vCPUs (AMD EPYC).", "r²SCAN single point (36 atoms, 18 k-points): 18 s on 4 vCPUs (AMD EPYC).", "r²SCAN ΔSCF core-level binding energy from a ground state and a spin-polarised core-hole run, 2 runs (72 atoms, 9 k-points): 64 to 99 s each on 16 vCPUs (AMD EPYC).", "Together these used 18 vCPU-hours."]}}